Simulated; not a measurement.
{"formula": "Y2CoSn4", "space_group": "Amm2", "property": "plasma frequency and Fermi velocity", "method": {"name": "r²SCAN", "program": "The DFT code and BoltzTraP2 26.3.1", "known_error": "In our tests on 28 metals, its plasma frequencies missed the measured ones by 13% in the median and were mostly too high, most of all in the magnets Fe and FeSn, at 1.7 and 2.6 times the measured."}, "notes": ["BoltzTraP2 interpolated the bands from 2016 irreducible k-points. The sums over the Fermi surface are at 300 K, without spin–orbit coupling. The plasma frequency is Drude's, unscreened. All electrons are taken to have one mean free path λ, which isn't calculated. Correlations that make electrons heavier are left out.", "These are the figures of the magnetic order that is given, and can change much with that order.", "The remaining notes are on the crystal's structure and ground state.", "r²SCAN puts the magnetic metals Cr, Fe and Co too low in energy beside many of their compounds, so one that has been made can seem unstable, most of all where that element is among its competing phases."], "caution": "The crystal's structure or ground state is in some doubt; see the notes after the results.", "values": {"plasma_frequency_eV": 2.92, "rms_fermi_velocity_1e5_m_per_s": 3.73, "resistivity_times_mean_free_path_1e-16_ohm_m2": 23.1, "lowest_plasma_frequency_eV": 1.95, "highest_plasma_frequency_eV": 3.39, "resistivity_times_mean_free_path_along_best_axis_1e-16_ohm_m2": 17.3, "resistivity_times_mean_free_path_along_worst_axis_1e-16_ohm_m2": 48.3}, "structure": {"cell": {"a": 4.43, "b": 4.448, "c": 16.845}, "sites": [["Y", "2a", 0, 0, 0], ["Y", "2b", 0.5, 0, 0.2093], ["Co", "2a", 0, 0, 0.7963], ["Sn", "2a", 0, 0, 0.3622], ["Sn", "2a", 0, 0, 0.6519], ["Sn", "2b", 0.5, 0, 0.5368], ["Sn", "2b", 0.5, 0, 0.8614]], "relaxed_in": "r²SCAN", "starting_structure": "a guess, made by putting other elements into another crystal's structure, and relaxing or resizing it with learned potentials"}, "ground_state": {"method": "r²SCAN", "program": "dft", "energy_above_hull_meV_per_atom": 50, "magnetic_order": "antiferromagnetic", "kind_of_order_is_decided_in_this_method": false}, "notes_on_the_results": {"notes": ["The plasma frequency is 3.39 eV along b, 3.21 along a and 1.95 along c, with a root mean square of 2.92. On their own k-mesh, these sums have 0.56 states per eV and atom at the Fermi level.", "The resistivity times λ is 17.3 × 10⁻¹⁶ Ω m² along b, 19.4 along a and 48.3 along c, with a harmonic mean of 23.1.", "The remaining notes are on the crystal's structure and ground state.", "The magnetic order is undecided, since the lowest states are too close to rank with confidence. Only some starts reach its moments, and DFT often gives such a metal moments that the real one lacks, so this one's may not be real."]}, "run_times": {"this_property": ["r²SCAN single point with band energies, 12 runs (14 atoms, 270 k-points, spin-polarised): from 70 s (bands at 64 k-points) to 2.9 min (bands at 320 k-points) on 16 vCPUs (AMD EPYC), summing to 26 min.", "BoltzTraP2, band interpolation and Boltzmann transport, 5 runs (14 atoms, 14 bands): from 5 s (64 irreducible k-points) to 24 s (2,016 irreducible k-points) on 4 vCPUs (AMD EPYC), summing to 47 s.", "Together these used 6.9 vCPU-hours."]}}